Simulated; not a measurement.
{"formula": "BiVO4", "space_group": "I4_1/a", "property": "the gap in a hybrid that is tuned to an exact condition in this crystal", "method": {"name": "an optimally tuned hybrid, starting from the crystal as relaxed in r²SCAN", "program": "Our DFT code; Quantum ESPRESSO 7.5 and the patched development version 8.0dev_s227 for the tuning; Wannier90 4.0.3", "run_in": "an optimally tuned hybrid with spin–orbit coupling", "in_general": "It is a PBE-based variant of Wing et al.'s hybrid (arXiv:2012.03278). Exact exchange has a share 1/ε∞ at long range. At short range it is tuned until removing an electron from a valence Wannier function costs its level's depth. Elements beyond Ni bring spin–orbit coupling. On 16 simple solids' measured cells, ours missed measured gaps by 0.13 eV on average, 0.4 at worst, allowing for omitted zero-point motion. Quantum ESPRESSO gives the energies, Wannier90 the function, pydefect the images' term and our DFT code the bands. Our own scripts find the share and the function's level and spread, and take spin–orbit coupling and off-mesh edges from a simpler hybrid.", "caveats": ["With r²SCAN's permittivity in place of a hybrid's, this version's gaps lay 0.1 eV under the published method's on average in 16 solids, and 0.3 eV under at most."]}, "notes": ["The crystal as relaxed in r²SCAN was calculated, with no atom moved, in a hybrid based on PBE whose share of exact exchange changes smoothly with the distance between electrons, from one value to another, and is half-way at 1.3 Å. That distance, set by a range parameter of 0.2 per bohr, is held fixed. Quantum ESPRESSO and Wannier90 tuned the share, and our DFT code gave the bands.", "The share at short range was tuned on a Wannier function of the topmost isolated valence bands (12 per formula unit), the one whose mean level was highest in a first trial. Its centre is at O, and its spread is 1.07 Å².", "None of the solids behind this hybrid's stated error has an element beyond Ba, so its error here may be larger."], "values": {"band_gap_by_the_optimally_tuned_hybrid_in_eV": 3.18, "excess_of_the_least_direct_gap_over_the_band_gap_by_the_optimally_tuned_hybrid_in_eV": 0.08, "tuned_share_of_exact_exchange_at_short_range_in_%": 18, "spread_of_the_Wannier_function_that_it's_tuned_on_in_Å²": 1.07}, "structure": {"origin_choice": 2, "cell": {"a": 5.121, "c": 11.624}, "sites": [["Bi", "4a", 0, 0.25, 0.125], ["V", "4b", 0, 0.25, 0.625], ["O", "16f", 0.1391, -0.001, 0.2963]], "relaxed_in": "r²SCAN", "starting_structure": "a calculated one from the Materials Project"}, "notes_on_the_results": {"notes": ["At long range the share is 15.5%, the inverse of the electronic permittivity, which by perturbation theory in r²SCAN is 6.46, the mean of the principal values 5.78, 6.79 and 6.79.", "In exact theory, taking an electron out of the highest filled level costs just that level's depth. A solid's bands are too spread out to show whether a hybrid obeys this, so it is asked of the function. In a cell of 60 atoms, with 0.35 eV added for the hole's periodic images, taking the electron out cost 0.04 eV more than the depth at a share of 17%, and 0.34 eV less than the depth at a share of 26%. A straight line through those gives the tuned share, 18.0%. An error of a tenth in the images' term would move that by 0.8 points.", "Band gap in the tuned hybrid, with spin–orbit coupling: 3.18 eV, indirect, from a point near k = (0.32, 0.35, 0) to a point near k = (0.09, 0.5, 0). The least direct gap is 3.26 eV, at a point near k = (0.11, 0.46, 0). Without the coupling the band gap is 3.36 eV. Here k is in the reciprocal axes of the conventional cell."]}, "run_times": {"this_calculation": ["Our DFT code, r²SCAN DFPT permittivity and Born charges with their ground state (12 atoms, 128 k-points, 128-point k-mesh for the density and further k-points of its own for the field's response): 9 s on 16 vCPUs (Intel Xeon).", "pydefect, image-charge correction: 2 s on 4 vCPUs (AMD EPYC).", "Our DFT code, PBE-based global hybrid single point with band energies (12 atoms, 75 k-points, bands at 7 k-points): 47 s on 16 vCPUs (AMD EPYC).", "Our DFT code, range-separated hybrid single point (12 atoms, 75 k-points): 17 s on 16 vCPUs (AMD EPYC).", "Our DFT code, PBE-based global hybrid+SOC single point with band energies (12 atoms, 75 k-points, bands at 4 k-points): 2.8 min on 16 vCPUs (AMD EPYC)."]}}